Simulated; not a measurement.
{"formula": "ZrTi2Co", "space_group": "Pnma", "property": "plasma frequency and Fermi velocity", "method": {"name": "r²SCAN", "program": "The DFT code and BoltzTraP2 26.3.1", "known_error": "In our tests on 28 metals, its plasma frequencies missed the measured ones by 13% in the median and were mostly too high, most of all in the magnets Fe and FeSn, at 1.7 and 2.6 times the measured."}, "notes": ["BoltzTraP2 interpolated the bands from 882 irreducible k-points. The sums over the Fermi surface are at 300 K, without spin–orbit coupling. The plasma frequency is Drude's, unscreened. All electrons are taken to have one mean free path λ, which isn't calculated. Correlations that make electrons heavier are left out.", "The remaining notes are on the crystal's structure and ground state.", "r²SCAN puts the magnetic metals Cr, Fe and Co too low in energy beside many of their compounds, so one that has been made can seem unstable, most of all where that element is among its competing phases."], "caution": "The crystal's structure or ground state is in some doubt; see the notes after the results.", "values": {"plasma_frequency_eV": 1.99, "rms_fermi_velocity_1e5_m_per_s": 1.62, "resistivity_times_mean_free_path_1e-16_ohm_m2": 22.7, "lowest_plasma_frequency_eV": 1.56, "highest_plasma_frequency_eV": 2.45, "resistivity_times_mean_free_path_along_best_axis_1e-16_ohm_m2": 16.4, "resistivity_times_mean_free_path_along_worst_axis_1e-16_ohm_m2": 29.9}, "structure": {"cell": {"a": 7.761, "b": 6.383, "c": 5.435}, "sites": [["Zr", "4c", 0.0274, 0.25, 0.0916], ["Ti", "8d", 0.1755, 0.0406, 0.6053], ["Co", "4c", 0.4046, 0.25, 0.8542]], "relaxed_in": "r²SCAN", "starting_structure": "a calculated one from the Alexandria database"}, "ground_state": {"method": "r²SCAN", "program": "dft", "energy_above_hull_meV_per_atom": 84, "magnetic_order": "none"}, "notes_on_the_results": {"notes": ["The plasma frequency is 2.45 eV along b, 1.86 along c and 1.56 along a, with a root mean square of 1.99. On their own k-mesh, these sums have 0.97 states per eV and atom at the Fermi level.", "The resistivity times λ is 16.4 × 10⁻¹⁶ Ω m² along b, 26.4 along c and 29.9 along a, with a harmonic mean of 22.7.", "The remaining notes are on the crystal's structure and ground state.", "Another structure of this formula, one from OQMD in space group Cmcm, lies 38 meV per atom below the crystal."]}, "run_times": {"this_property": ["r²SCAN single point with band energies, 7 runs (16 atoms, 180 k-points): from 21 s (bands at 60 k-points) to 76 s (bands at 882 k-points) on 16 vCPUs (Intel Xeon), summing to 5.7 min.", "BoltzTraP2, band interpolation and Boltzmann transport, 4 runs (16 atoms, 12 bands): from 3 s (60 irreducible k-points) to 6 s (882 irreducible k-points) on 4 vCPUs, summing to 16 s.", "Together these used 93 vCPU-minutes."]}}